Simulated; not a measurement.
{"formula": "Li6NBr3", "space_group": "Ibca", "property": "doping limits", "method": {"name": "r²SCAN supercells of the charged native defects, at one k-point, corrected for their size, and set against HSE06's band edges", "program": "VASP 6.6.1, with our DFT code for the band edges and the permittivity, and pydefect 0.10.1 for the correction", "known_error": "Where two crystals' limits differed by 0.75 eV or more, the one with the lower value had reached the higher measured carrier density in 26 of 26 p-type pairs, mostly against three oxides, and 36 of 47 n-type ones, and in wide gaps the limits can be too hopeful by 0.7 eV or more."}, "notes": ["The limits are from vacancies of Li, N and Br; interstitial Li, N and Br; the antisites N on Li, Br on N, Br on Li, Li on N, Li on Br and N on Br. Of the sites of Li and Br, only three each were calculated. Net charges are in brackets, with any spin. With its electrons paired, each is taken at its usual charges, or, if it has none, at growing charges of both signs, up to one that is too great for it, and beyond 4 only as far as its ions' full charges lead. Unpaired electrons are tried where one of those states has a level for them. A listed state needn't be the defect's stable one anywhere in the gap, and at a high charge may include carriers that the host traps beside it. The supercell has 80 atoms, and its images lie 11.4 Å apart. There, at one mean-value k-point, away from Γ, VASP relaxed 156 defect structures with PBEsol, and then, with r²SCAN, each defect's best at each charge that it held. A relaxation stops, often at its first step in the second functional, once it is predicted to gain under 4 meV more in the first or 8 meV in the second, and that gain is counted. One that runs out of steps may have up to 50 meV left. The size correction (after Kumagai and Oba) uses a static permittivity of 8.0 to 8.2 by axis.", "A limit is the Fermi level at which the first of these native defects costs nothing, and says nothing of whether a dopant dissolves or is shallow. The growth may be as rich in Br as the element is at 0 K, and isn't limited by the hot gas.", "The remaining notes are on the crystal's structure and ground state.", "The gap in r²SCAN is typically 20 to 30% too narrow, by our tests."], "caution": "Some of these results are doubtful; see the notes after them.", "structure": {"cell": {"a": 11.409, "b": 11.508, "c": 22.569}, "sites": [["Li", "16f", 0.0649, 0.1058, 0.0578], ["Li", "16f", 0.1066, 0.1114, 0.4646], ["Li", "16f", 0.1123, 0.0667, 0.9465], ["Li", "16f", 0.1358, 0.142, 0.2191], ["Li", "16f", 0.1462, 0.1792, 0.8067], ["Li", "16f", 0.1839, 0.1442, 0.6934], ["N", "8a", 0, 0, 0], ["N", "8b", 0.25, 0.25, 0.25], ["Br", "8c", 0.4713, 0, 0.25], ["Br", "8d", 0.25, 0.2306, 0], ["Br", "8e", 0, 0.25, 0.1368], ["Br", "8e", 0, 0.25, 0.3857], ["Br", "16f", 0.231, 0.0102, 0.127]], "relaxed_in": "r²SCAN", "starting_structure": "a calculated one from the Materials Project"}, "values": {"host_band_gap_eV": 3.49, "p_type_limit_above_valence_band_eV": 1.85, "n_type_limit_below_conduction_band_eV": -0.32, "growth_for_these_limits": "the best for each doping"}, "ground_state": {"method": "r²SCAN", "program": "our DFT code", "energy_above_hull_meV_per_atom": 8, "magnetic_order": "none"}, "notes_on_the_results": {"notes": ["Aligned by the mean electrostatic potential, HSE06's valence-band top lies 0.59 eV below r²SCAN's, and its conduction-band bottom 0.03 eV above r²SCAN's, whose gap is 2.86 eV with the supercell's settings. The chemical potentials are bounded by the crystal's competing phases, calculated in our DFT code with r²SCAN at 0 K, and by N₂ at 1000 K and 1 bar, with free energies from CODATA and the NIST-JANAF tables. Any lower form of its own formula is ignored. These energies put the crystal 8 meV per atom above its competing phases of other formulas, which is within the functional's error, so it is taken as level with them, which narrows the chemical potentials' range or fixes them.", "p-type limit: 1.85 eV, counted from the valence-band top into the gap. With the Fermi level there, interstitial Li (+) costs nothing. This is with chemical potentials, counted from the elements at 0 K, of −0.32 eV for Li, −1.03 eV for N and −3.17 eV for Br, in equilibrium with N₂ gas at 1000 K and 1 bar, solid LiBr from the Materials Project and solid Li₅NBr₂ from the Materials Project.", "In that growth, with the Fermi level at the valence-band top, the formation energies, in the order in which the donors would pin it, are −1.85 eV for interstitial Li (+), −1.31 eV for the Br vacancy (+), −2.49 eV for Li on Br (2+), −2.46 eV for Br on N (2+), −0.85 eV for Li on Br (+, spin 1/2), −3.32 eV for Li on N (4+), −2.34 eV for the N vacancy (3+), −1.38 eV for Li on N (2+), −1.30 eV for the N vacancy (2+, spin 1/2), −1.86 eV for Li on N (3+, spin 1/2), −0.29 eV for interstitial N (+, spin 1), −0.55 eV for interstitial N (2+, spin 1/2), −0.21 eV for the N vacancy (+), 0.46 eV for N on Li (2+), 0.43 eV for Br on N (+, spin 1/2), 0.71 eV for N on Li (+, spin 1/2), 1.17 eV for Li on N (+, spin 1/2) and 3.17 eV for interstitial Br (+). For interstitial N (3+) and a lower form of Li on Br (2+) there is only a rough estimate from PBEsol, by which each would pin the Fermi level later. Interstitial Li (+) has 1 N at 2.05 Å, 3 Li at 2.43 Å and 3 Br at 2.51 to 2.58 Å.", "n-type limit: −0.32 eV, counted from the conduction-band bottom into the gap, and so inside the band. Only with the Fermi level there would the Li vacancy (−) cost nothing. In a gap this wide, the error in that edge leaves it open whether n-type doping is hindered. This is with chemical potentials, counted from the elements at 0 K, of 0.00 eV for Li, −1.98 eV for N and −3.49 eV for Br, in equilibrium with elemental Li, solid LiBr from the Materials Project and solid Li₅NBr₂ from the Materials Project.", "In that growth, with the Fermi level at the conduction-band bottom, the formation energies, in the order in which the acceptors would pin it, are 0.32 eV for the Li vacancy (−), 0.67 eV for N on Br (2−), 0.36 eV for the Br vacancy (−), 1.69 eV for Li on Br (2−, spin 1), 2.63 eV for Li on Br (3−, spin 1/2), 1.80 eV for Br on Li (2−), 2.92 eV for interstitial N (3−), 4.16 eV for Li on Br (4−), 2.53 eV for the N vacancy (2−, spin 1/2), 1.27 eV for interstitial Br (−), 3.91 eV for the N vacancy (3−), 1.36 eV for Li on Br (−, spin 1/2), 3.06 eV for interstitial N (2−, spin 1/2), 4.63 eV for Li on N (3−, spin 1/2), 6.67 eV for Li on N (4−), 1.72 eV for N on Br (−, spin 1/2), 3.65 eV for Li on N (2−), 3.68 eV for N on Li (2−), 2.23 eV for the N vacancy (−), 2.29 eV for interstitial N (−), 3.03 eV for Br on Li (−, spin 1/2), 3.10 eV for Li on N (−, spin 1/2) and 3.14 eV for N on Li (−, spin 1/2). Where a defect costs more at a greater charge, by these energies it never takes that charge with the Fermi level in the gap. For a lower form of Li on N (4−) there is only a rough estimate from PBEsol, by which it would pin the Fermi level later. Around the Li vacancy (−), its nearest N (at first 1.94 Å away) moves about 0.25 Å outwards.", "HSE06 often falls short in a gap this wide. DD-RSH-CAM, a hybrid whose exact exchange follows the crystal's screening in r²SCAN, puts the band edges 4.9 eV apart, by our DFT code and without spin–orbit coupling. With its edges in place of HSE06's, the same defects would give a p-type limit of 2.79 eV and an n-type limit of 0.20 eV. In our tests on four oxides and nitrides, published n-type limits lay within about 0.2 eV of DD-RSH-CAM's, and three p-type ones between the two hybrids'.", "N on Li (4+), N on Li (3+), Br on Li (2+), Br on Li (+), Li on Br (4+) and Li on Br (3+) are left out, since each doesn't hold that charge here, and takes electrons from the valence band or from distant atoms. N on Li (4−), N on Li (3−), Br on Li (4−) and Br on Li (3−) are left out, since each doesn't hold that charge here, and gives electrons to the conduction band or to distant atoms. Whether a defect holds a charge was tested only in PBEsol or r²SCAN, so a state that is left out might be held with the Fermi level between r²SCAN's band edge and HSE06's. One of the runs for each of interstitial N (3+), N on Li (2+), N on Li (4+), Li on Br (4+) and Li on N (3−, spin 1/2) gave no usable energy, so a cheaper form may have been missed."]}, "run_times": {"this_property": ["Our DFT code, r²SCAN single point (80 atoms, 9 k-points): 12 s on 16 vCPUs (AMD EPYC).", "Our DFT code, HSE06 single point (80 atoms, 4 k-points): 5.3 min on 32 vCPUs (AMD EPYC).", "Our DFT code, r²SCAN single point with band energies (80 atoms, 16 k-points, bands at 4 k-points): 20 s on 16 vCPUs (AMD EPYC).", "Our DFT code, r²SCAN DFPT Γ-point phonons, permittivity and Born charges with their ground state (80 atoms, 16 k-points, further k-points of its own for the field's response): 9.6 min on 16 vCPUs (AMD EPYC).", "pydefect, finite-size charge corrections, 187 runs: 2 to 4 s each on 4 vCPUs, summing to 7.9 min.", "Our DFT code, r²SCAN DFPT permittivity and Born charges with their ground state (80 atoms, 16 k-points, further k-points of its own for the field's response): 81 s on 16 vCPUs (AMD EPYC).", "Our DFT code, RPA@r²SCAN dielectric matrix at one q-point with its ground state (80 atoms, 1 k-point, 6,181 empty bands, 100 eV screening cutoff): 18 min on 16 vCPUs (AMD EPYC).", "Our DFT code, DD-RSH-CAM single point (80 atoms, 4 k-points): 6.5 min on 32 vCPUs (AMD EPYC).", "Its runs, timed or not, include those on the perfect crystal, and any on an element, but not those behind its hull of competing phases."]}}